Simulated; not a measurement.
{"formula": "BiMgO2F", "space_group": "P4mm", "property": "effective masses", "method": {"name": "r²SCAN without spin–orbit coupling or phonons, as the bare bands' conductivity masses, averaged over each edge's carriers at 300 K", "program": "The DFT code and BoltzTraP2 26.3.1", "known_error": "Without spin–orbit coupling, masses in compounds of Tl, Pb, Bi, Po or At can be far off, and in our tests on two lead chalcogenides were about four times the measured ones or more."}, "notes": ["A carrier's mass is the harmonic mean over directions.", "The distance to the next band is the least at one k-point, among the states within 0.1 eV of the edge.", "Spin–orbit coupling on its heavy atoms can change the masses markedly.", "The remaining notes are on the crystal's structure and ground state.", "With spin–orbit coupling a gap in r²SCAN is usually too narrow, so it needn't be nearer the real one than the gap without."], "structure": {"cell": {"a": 3.836, "c": 4.833}, "sites": [["Bi", "1a", 0, 0, 0], ["Mg", "1b", 0.5, 0.5, 0.3704], ["O", "2c", 0.5, 0, 0.236], ["F", "1b", 0.5, 0.5, 0.7643]], "relaxed_in": "r²SCAN", "starting_structure": "a calculated one from the Open Quantum Materials Database"}, "values": {"electron_mass_mₑ": 0.39, "electron_masses_by_direction_mₑ": {"in the ab plane": 0.34, "along c": 0.52}, "electron_density_of_states_mass_mₑ": 0.39, "effective_density_of_conduction_states_at_300_K_per_cm3": 6.1e+18, "conduction_bottom_at": "Z", "distance_to_the_next_conduction_band_eV": 4.5, "hole_mass_mₑ": 1.8, "hole_masses_by_direction_mₑ": {"in the ab plane": 1.3, "along c": 6.1}, "hole_density_of_states_mass_mₑ": 5.5, "effective_density_of_valence_states_at_300_K_per_cm3": 3.2e+20, "valence_top_at": "R", "distance_to_the_next_valence_band_eV": 0.01}, "ground_state": {"method": "r²SCAN", "program": "dft", "energy_above_hull_meV_per_atom": 2, "magnetic_order": "none"}, "notes_on_the_results": {"notes": ["The remaining notes are on the crystal's structure and ground state.", "Without spin–orbit coupling, a wide gap in r²SCAN of an oxide of Bi is typically within about 10% of the measured edge of absorption."]}, "run_times": {"this_property": ["r²SCAN single point with band energies, 7 runs (5 atoms, 150 k-points): from 4 s (bands at 1 k-point) to 11 s (bands at 320 k-points) on 4 vCPUs (AMD EPYC), summing to 53 s.", "BoltzTraP2, band interpolation and Boltzmann transport (5 atoms, 3 bands, 610 irreducible k-points): 57 s on 4 vCPUs (AMD EPYC).", "Together these used 7.3 vCPU-minutes."]}}